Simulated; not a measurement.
{"formula": "C7H6MnN4O2", "space_group": "P2_1/c", "property": "relaxed structure and formation energy", "method": {"name": "r²SCAN+rVV10", "program": "dft", "known_error": "On molecular and organic crystals with hydrogen in our tests, none with a Hubbard U, it put 14 formation energies 0.1 eV per atom below their measured enthalpies, and made volumes 5% too small, on average. Its competing phases and elements may have used any of our builds. Put on one zero, their energies agreed within 0.13 meV per atom in nine of ten, but about one magnetic run in fifty ended in another state."}, "notes": ["The hull is built from a list of measured and predicted phases of these elements, in the same method. Most of those were relaxed by a learned potential and then loosely by DFT, which in a few left the potential's cell as it was.", "In our tests the cohesive energies of 22 transition metals missed by 0.4 eV per atom on average, and a compound carries its elements' errors in proportion.", "The formation energy leaves out zero-point energy, which matters with so much hydrogen, and in our tests those of compounds rich in N–H bonds lay 0.06 to 0.19 eV per atom below their measured enthalpies.", "An organic compound can lie far above the hull and still keep, since its bonds change only over high barriers.", "The groups are judged by their atoms' distances, and leave out bonds to metals.", "A label such as C1 counts that element's sites, in the structure's order.", "The formation energy is relative to antiferromagnetic δ-Mn (lower in r²SCAN+rVV10 than its usual form), graphite, O₂ molecules, N₂ molecules and H₂ molecules.", "Our list of phases has no other structure of this formula, so none was compared.", "r²SCAN makes azides too stable beside N₂. In our tests without dispersion, 11 metal azides all came out below their measured formation enthalpies (Gray and Waddington, 1956, Proc. R. Soc. Lond. A 235, 106), by 0.5 to 1.1 eV for each N₃ group. So an azide can seem stable though the real one would release energy by giving off N₂.", "Without a U, the gap in r²SCAN+rVV10 of a compound with moments on an open d shell can be several times too narrow.", "r²SCAN+rVV10 can choose the wrong magnetic order, or give one to a crystal that really has none."], "caution": "Some of these results are doubtful; see the notes after them.", "values": {"formation_energy_eV_per_atom": -0.266, "energy_above_hull_meV_per_atom": 226, "cohesive_energy_eV_per_atom": 5.08, "band_gap_eV": 2.25, "gap_is_direct": false, "least_direct_gap_eV": 2.33, "density_g_per_cm3": 2.04, "volume_Å3_per_atom": 9.5, "magnetic_order": "antiferromagnetic", "kind_of_order_is_decided_in_this_method": true, "net_moment_μB_per_formula_unit": 0.0, "covalent_groups_of_non_metals_per_formula_unit": {"C7H6NO2": 1, "N3": 1}, "dimensions_of_bonding": 3, "is_polar": false, "nearest_neighbours_Å": {"N–H": 1.02, "C–H": 1.08, "N–N": 1.17, "C–O": 1.27, "C–C": 1.38, "Mn–O": 2.06}, "neighbours": {"Mn": "2 O at 2.06 Å and 4 N (1 at 2.20, 1 at 2.21 and 2 at 2.30 Å) [MnO₂N₄ octahedron, angles 80 to 100°; 3 more N at 2.96 to 3.05 Å]", "C1": "2 O at 1.27 Å (123° apart) and 1 C at 1.48 Å", "C2": "2 C at 1.40 Å and 1 N at 1.42 Å", "C3": "3 C (2 at 1.40 and 1 at 1.48 Å)", "C4, C5, C6 and C7": "1 H at 1.08 to 1.09 Å and 2 C at 1.38 to 1.40 Å (C–C–C 119 to 121°)", "O1 and O2": "1 C at 1.27 Å and 1 Mn at 2.06 Å (C–O–Mn 133 to 135°)", "N1": "1 N at 1.17 Å and 1 Mn at 2.20 Å (N–N–Mn 127°)", "N2": "2 N at 1.17 and 1.18 Å (179° apart)", "N3": "1 N at 1.18 Å and 2 Mn at 2.21 and 2.30 Å", "N4": "2 H at 1.02 Å (109° apart), 1 C at 1.42 Å and 1 Mn at 2.30 Å (C–N–Mn 119°)", "H1": "1 N at 1.02 Å, facing 1 N at 2.22 Å (N–H···N 167°)", "H2": "1 N at 1.02 Å, facing 1 N at 2.60 Å (N–H···N 119°)", "H3, H4, H5 and H6": "1 C at 1.08 to 1.09 Å"}, "shortest_distances_of_other_pairs_Å": {"Mn–Mn": 3.45}, "lowest_mixture_of_other_formulas": [{"formula": "C3H6N6", "space_group": "P2_1/c", "share_of_atoms": 0.375, "formation_energy_eV_per_atom": -0.23}, {"formula": "C", "share_of_atoms": 0.258}, {"formula": "NH4CH2O2N", "space_group": "Ibam", "share_of_atoms": 0.183, "formation_energy_eV_per_atom": -0.731, "structure_is_from": "the Materials Project"}, {"formula": "Mn3O4", "space_group": "I4_1/amd", "share_of_atoms": 0.117, "formation_energy_eV_per_atom": -2.125}, {"formula": "NH3", "space_group": "P2_13", "share_of_atoms": 0.067, "formation_energy_eV_per_atom": -0.365, "structure_is_from": "the Materials Project"}], "energy_above_that_mixture_meV_per_atom": 226}, "structure": {"cell": {"a": 9.204, "b": 10.963, "c": 7.8, "beta": 105.05}, "sites": [["Mn", "4e", 0.0175, 0.1276, 0.3774], ["C", "4e", 0.2261, 0.1999, 0.1414], ["C", "4e", 0.3265, 0.5935, 0.3536], ["C", "4e", 0.3805, 0.1623, 0.1416], ["C", "4e", 0.3868, 0.7011, 0.4388], ["C", "4e", 0.4121, 0.5215, 0.2689], ["C", "4e", 0.442, 0.0543, 0.2257], ["C", "4e", 0.4686, 0.2354, 0.0619], ["O", "4e", 0.1437, 0.124, 0.1945], ["O", "4e", 0.1831, 0.193, 0.5892], ["N", "4e", 0.0832, 0.6901, 0.6731], ["N", "4e", 0.0939, 0.6302, 0.7996], ["N", "4e", 0.1035, 0.5691, 0.927], ["N", "4e", 0.1779, 0.5573, 0.3488], ["H", "4e", 0.1459, 0.5862, 0.458], ["H", "4e", 0.1688, 0.0352, 0.8412], ["H", "4e", 0.3226, 0.7563, 0.5087], ["H", "4e", 0.3742, -0.003, 0.2881], ["H", "4e", 0.3631, 0.0613, 0.7027], ["H", "4e", 0.4215, 0.181, 0.4972]], "relaxed_in": "r²SCAN+rVV10", "before_relaxation": {"source": "a measured one from the Crystallography Open Database", "space_group": "P2_1/c", "cell": {"a": 9.211, "b": 11.186, "c": 8.034, "beta": 102.36}, "sites": [["Mn", "4e", 0.0119, 0.1262, 0.3723], ["C", "4e", 0.2176, 0.2018, 0.1258], ["C", "4e", 0.3324, 0.5829, 0.3399], ["C", "4e", 0.3761, 0.16, 0.139], ["C", "4e", 0.3852, 0.6836, 0.4345], ["C", "4e", 0.4241, 0.5219, 0.2552], ["C", "4e", 0.4304, 0.0585, 0.2327], ["C", "4e", 0.4714, 0.2216, 0.0572], ["O", "4e", 0.1313, 0.1322, 0.1776], ["O", "4e", 0.1854, 0.197, 0.5612], ["N", "4e", 0.0967, 0.6926, 0.6796], ["N", "4e", 0.1, 0.6317, 0.7995], ["N", "4e", 0.1049, 0.5688, 0.9211], ["N", "4e", 0.1811, 0.5442, 0.3276], ["H", "4e", 0.1596, 0.5558, 0.4306], ["H", "4e", 0.1791, 0.0352, 0.8096], ["H", "4e", 0.3237, 0.7253, 0.4922], ["H", "4e", 0.3683, 0.015, 0.2875], ["H", "4e", 0.3883, 0.0445, 0.6894], ["H", "4e", 0.4377, 0.2099, 0.4953]]}}, "measured": ["Measured at 298 K: a = 9.211 Å, b = 11.186 Å, c = 8.034 Å and β = 102.36° (Inorganic Chemistry, 2009; COD 4302170). The relaxed volume is 6.0% smaller. In the measured cell, the relaxed fractional coordinates put every atom but H within 0.24 Å of its measured place, and every H within 0.44 Å. A measured place of H is often rough, above all where it was found with X-rays, which hardly see H and put it too near the atom that it is bonded to."], "notes_on_the_results": {"notes": ["DFT reaches this structure both by itself and after a learned potential has taken the relaxation's first steps. No distortion of lower symmetry was looked for, except any that an order of spins or orbitals brings, so the crystal may be unstable against one.", "Its volume ends 6% smaller than in the measured structure from which it began.", "Through its 2 O and 4 N, Mn shares an edge with 1 Mn. That count leaves out C.", "The band gap is indirect, from the zone-boundary point k = (0, 0, 0.5) to the zone-boundary point k = (0.5, 0.5, −0.5). The least direct gap lies at the zone-boundary point k = (0, 0, 0.5). Here k is in the reciprocal axes of the conventional cell."]}, "run_times": {"relaxation_and_ground_state": ["The learned potential PET-OMat, first guess at the structure, which DFT may not use (80 atoms): 28 s on 4 vCPUs (AMD EPYC).", "r²SCAN+rVV10 single point, 20 runs (spin-polarised): from 15 s (80 atoms, 12 k-points) to 47 s (80 atoms, 60 k-points) on 16 vCPUs (AMD EPYC), summing to 8.7 min.", "r²SCAN+rVV10 relaxation, 4 runs (80 atoms, spin-polarised): from 24 s (16 k-points, 2 steps) to 67 s (12 k-points, 14 steps) on 16 vCPUs (AMD EPYC), summing to 3.1 min.", "r²SCAN+rVV10 single point with band energies, 4 runs (80 atoms, 60 k-points, spin-polarised): from 50 s (bands at 8 k-points) to 99 s (bands at 88 k-points) on 16 vCPUs (AMD EPYC), summing to 5.3 min.", "Together these used 4.6 vCPU-hours."]}}